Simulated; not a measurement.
{"formula": "Y2Co3Sn5", "space_group": "Cmc2_1", "property": "relaxed structure and formation energy", "method": {"name": "r²SCAN", "program": "dft", "known_error": "On magnetic metals in our tests, it missed measured formation enthalpies by 0.08 eV per atom and volumes by 2% on average. Its competing phases and elements may have used any of our builds. Put on one zero, their energies agreed within 0.13 meV per atom in nine of ten, but about one magnetic run in fifty ended in another state."}, "notes": ["A learned potential took the relaxation's first steps, and DFT finished it. No distortion of lower symmetry was looked for, except any that an order of spins or orbitals brings, so the crystal may be unstable against one.", "The values with spin–orbit coupling rest on a further run, with no atom moved and the spins started along c. All the others leave it out.", "The hull is built from a list of measured and predicted phases of these elements, in the same method. Most of those were relaxed by a learned potential and then loosely by DFT, which in a few left the potential's cell as it was.", "In our tests the cohesive energies of 22 transition metals missed by 0.4 eV per atom on average, and a compound carries its elements' errors in proportion.", "The states at the Fermi level are averaged over about 0.1 eV.", "A label such as Y1 counts that element's sites, in the structure's order.", "The formation energy is relative to hcp Y (ferromagnetic in r²SCAN, unlike the real metal; the moments lower that metal by about 40 meV per Y atom), ferromagnetic fcc Co (lower in r²SCAN than its usual form) and grey Sn.", "r²SCAN puts the magnetic metals Cr, Fe and Co too low in energy beside many of their compounds, so one that has been made can seem unstable, most of all where that element is among its competing phases. In our tests, the formation energies of CoSb, Co₂P, Zr₂Co, HfCo₂, FeGe, FeSi and Cr₃Si lay about 0.1 to 0.2 eV per atom above measured ones, but those of Pt's alloys with Cr or Fe (CrPt₃, FePt, FePt₃ and Fe₃Pt) lay about as far below. r²SCAN puts grey tin, the reference for Sn, about 0.1 eV per atom too far below white tin, the metal (against the real difference in Mehl et al., arXiv:2010.07168). So a metal's formation energy can be about 0.1 eV too high for each Sn atom, as our fit to measured intermetallics also finds, with a wide scatter. That changes its energy above the hull only where elemental Sn is a competing phase.", "r²SCAN can give a metal moments that are too large, or that the real one lacks, and can choose the wrong order."], "caution": "Some of these results are doubtful; see the notes after them.", "structure": {"cell": {"a": 4.264, "b": 25.959, "c": 7.134}, "sites": [["Y", "4a", 0, 0.0258, 0], ["Y", "4a", 0, 0.3273, 0.0161], ["Co", "4a", 0, 0.1062, 0.7414], ["Co", "4a", 0, 0.2776, 0.5236], ["Co", "4a", 0, 0.4502, 0.778], ["Sn", "4a", 0, 0.0943, 0.377], ["Sn", "4a", 0, 0.2036, 0.8127], ["Sn", "4a", 0, 0.2133, 0.2335], ["Sn", "4a", 0, 0.3785, 0.4966], ["Sn", "4a", 0, 0.4514, 0.1653]], "relaxed_in": "r²SCAN", "before_relaxation": {"source": "a calculated one from the Alexandria database", "space_group": "Cmc2_1", "cell": {"a": 4.309, "b": 26.062, "c": 7.108}, "sites": [["Y", "4a", 0, 0.0255, 0], ["Y", "4a", 0, 0.329, 0.0172], ["Co", "4a", 0, 0.1062, 0.7428], ["Co", "4a", 0, 0.2776, 0.5247], ["Co", "4a", 0, 0.4504, 0.7803], ["Sn", "4a", 0, 0.0935, 0.3747], ["Sn", "4a", 0, 0.2038, 0.8114], ["Sn", "4a", 0, 0.2122, 0.2362], ["Sn", "4a", 0, 0.3789, 0.5031], ["Sn", "4a", 0, 0.4524, 0.1659]]}}, "values": {"formation_energy_eV_per_atom": -0.301, "energy_above_hull_meV_per_atom": 83, "cohesive_energy_eV_per_atom": 4.17, "band_gap_eV": 0.0, "states_at_fermi_level_per_eV_per_atom": 0.55, "unenhanced_sommerfeld_coefficient_mJ_per_K2_per_mol_of_atoms": 1.29, "density_g_per_cm3": 7.97, "volume_Å3_per_atom": 19.74, "magnetic_order": "antiferromagnetic", "kind_of_order_is_decided_in_this_method": true, "net_moment_μB_per_formula_unit": 0.0, "formation_energy_with_spin_orbit_eV_per_atom": -0.301, "band_gap_with_spin_orbit_eV": 0.0, "states_at_fermi_level_with_spin_orbit_per_eV_per_atom": 0.55, "dimensions_of_bonding": 3, "is_polar": true, "nearest_neighbours_Å": {"Co–Sn": 2.53, "Y–Co": 2.78, "Y–Sn": 3.11}, "neighbours": {"Y1": "5 Co (1 at 2.78, 2 at 2.98 and 2 at 3.30 Å) and 8 Sn at 3.11 to 3.27 Å", "Y2": "9 Sn at 3.11 to 3.52 Å and 4 Co (2 at 3.18 and 2 at 3.46 Å) [1 more Sn at 3.68 Å]", "Co1": "6 Sn at 2.58 to 2.83 Å and 3 Y (1 at 2.78 and 2 at 3.18 Å)", "Co2": "7 Sn at 2.62 to 2.82 Å and 2 Y at 3.46 Å", "Co3": "5 Sn at 2.53 to 2.76 Å and 4 Y (2 at 2.98 and 2 at 3.30 Å)", "Sn1": "3 Co (2 at 2.53 and 1 at 2.62 Å), 4 Y (2 at 3.11, 1 at 3.22 and 1 at 3.24 Å) and 3 Sn (2 at 3.19 and 1 at 3.25 Å)", "Sn2": "4 Co (1 at 2.58, 2 at 2.65 and 1 at 2.82 Å), 5 Sn (1 at 3.01, 2 at 3.09 and 2 at 3.29 Å) and 3 Y (2 at 3.11 and 1 at 3.52 Å)", "Sn3": "3 Co (2 at 2.62 and 1 at 2.66 Å), 4 Sn (1 at 3.01, 2 at 3.09 and 1 at 3.25 Å) and 3 Y (2 at 3.12 and 1 at 3.34 Å)", "Sn4": "4 Co (1 at 2.63, 1 at 2.74 and 2 at 2.83 Å), 3 Sn (1 at 3.03 and 2 at 3.29 Å) and 2 Y at 3.27 Å [1 more Y at 3.68 Å]", "Sn5": "4 Co (2 at 2.66, 1 at 2.68 and 1 at 2.76 Å), 3 Sn (1 at 3.03 and 2 at 3.19 Å) and 5 Y (2 at 3.11, 2 at 3.26 and 1 at 3.39 Å)"}, "shortest_distances_of_other_pairs_Å": {"Y–Y": 3.81}, "lowest_mixture_of_other_formulas": [{"formula": "Y2Sn5", "space_group": "Pmmn", "share_of_atoms": 0.7, "formation_energy_eV_per_atom": -0.549, "structure_is_by_analogy": true}, {"formula": "Co", "share_of_atoms": 0.3}], "energy_above_that_mixture_meV_per_atom": 83}, "notes_on_the_results": {"notes": ["Learned potentials relaxed some other structures of this formula and put them higher, and DFT didn't calculate them, so one may still be lower. The nearest are in space groups Ibam and C2/c, and are estimated to lie about 25 and 25 meV per atom higher.", "The relaxed crystal is itself among the listed phases, one built by analogy with a form of Y₂Rh₃Sn₅.", "In its magnetic order, a distortion shifts atoms by up to 0.02 Å, which is averaged out in the structure that is given."]}, "run_times": {"relaxation_and_ground_state": ["The learned potential PET-OMat, first guess at the structure, which DFT may not use (20 atoms): 8 s on 4 vCPUs (Intel Xeon).", "r²SCAN single point (20 atoms, 36 k-points, spin-polarised): 9.9 min on 4 vCPUs (Intel Xeon).", "r²SCAN relaxation, 2 runs (spin-polarised): 66 s (20 atoms, 120 k-points, 5 steps) and 2.2 min (40 atoms, 60 k-points, 6 steps) on 16 vCPUs (AMD EPYC).", "r²SCAN single point (20 atoms, 120 k-points, light settings): 71 s on 4 vCPUs (Intel Xeon).", "r²SCAN single point, 20 runs (spin-polarised): from 19 s (20 atoms, 120 k-points, light settings) to 4.5 min (40 atoms, 144 k-points) on 16 vCPUs, summing to 32 min.", "r²SCAN single point with band energies (40 atoms, 144 k-points, bands at 110 k-points, spin-polarised): 6.6 min on 16 vCPUs (AMD EPYC).", "r²SCAN single point with density of states (40 atoms, 24 k-points, 192-point k-mesh for the density of states, spin-polarised): 2.8 min on 16 vCPUs (Intel Xeon).", "r²SCAN+SOC single point with density of states (40 atoms, 24 k-points, 192-point k-mesh for the density of states): 20 min on 16 vCPUs (Intel Xeon).", "Together these used 18 vCPU-hours."]}}